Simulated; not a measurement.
{"title": "Pd dissolved in CuAl₂", "series": ["Guests in CuAl₂, on the Al site", "Guests in CuAl₂, on the Cu site", "Pd in intermetallic compounds, on a host atom's site"], "method": "Plane-wave PAW DFT in our DFT code, in a neutral periodic cell of the ideal crystal, of fixed size, at 0 K, with no zero-point energy or spin–orbit coupling. The learned potential PET-MAD-S 1.6 proposed starting structures, and gives none of the values. r²SCAN relaxed them with quicker settings: a 2×2×2 k-mesh, a smearing of 0.2 eV, coarser grids, larger cores for a host's late metals, and plane waves that fade out around 390 eV. r²SCAN's energies are single points at those structures, on a 6×6×5 mesh (interpolated from a coarser one) with that cutoff at 450 eV and a search for lower electronic and magnetic states, and are extrapolated from a smearing of 0.1 eV to none. PBEsol, RPBE and optB86b-vdW gave single points on the coarse mesh, with spin only where r²SCAN has moments and with those structures stretched to each one's own lattice, and take r²SCAN's correction for the mesh.", "definitions": "A solution energy is that of putting one guest atom in the crystal, and is positive where that costs energy. The guest comes from face-centred cubic Pd. A removed host atom goes to a reservoir at either of two limits. Each is where the host meets that pure element (face-centred cubic Cu; face-centred cubic Al) or, if that comes first, where the other element's vacancies cost nothing. Each method has its own limits, which are named as in r²SCAN. These are outer bounds, which ignore antisites, the host's other compounds and any that the guest would form. A relaxation volume is by how much the defect would swell the crystal at a fixed shape (which the bulk modulus also assumes), from the cell's pressure. The strain energy is roughly what that swelling would take off the solution energy, and hasn't been taken off. A route's highest saddle includes the making of any vacancy, and so is its activation energy in equilibrium, along its easiest direction. Routes and sites that aren't listed aren't compared, and may be lower.", "known_errors": "These solution energies haven't been checked against measurements. In compounds, activation energies were on average 51% off the measured ones, and 9 of 10 were too high. That misses our mark for the values. In tests, a final mesh 1.6 times as dense moved 9 solution energies by 0.03 eV on average (0.9% of their size, and 0.06 eV at most). Cells of twice the size moved 15 solution energies by 0.05 eV on average (1.4% of their size, and 0.19 eV at most). VASP in our DFT code's place moved 9 solution energies by 0.01 eV on average (0.3% of their size, and 0.03 eV at most).", "host": {"name": "CuAl₂", "structure": "the θ phase", "space_group": "I4/mcm (140)", "r²SCAN lattice constants, Å": [6.001, 6.001, 4.801], "r²SCAN bulk modulus, GPa": 114, "supercell": "96 sites, at least 12 Å from their images", "formation energy, eV per atom": {"r²SCAN": -0.16, "PBEsol": -0.17, "RPBE": -0.15, "optB86b-vdW": -0.16}, "r²SCAN mean Bader charges, e": {"Cu": -2.1, "Al": 1.06}, "r²SCAN chemical potentials, in eV from the pure elements'": {"Cu-rich": {"Cu": 0.0, "Al": -0.24}, "Al-rich": {"Cu": -0.48, "Al": 0.0}}}, "sites": {"on the Cu site": {"solution energy, eV": {"against pure Cu": {"r²SCAN": -1.08, "PBEsol": -1.15, "RPBE": -1.11, "optB86b-vdW": -1.12}, "Cu-rich": {"r²SCAN": -1.08, "PBEsol": -1.15, "RPBE": -1.11, "optB86b-vdW": -1.12}, "Al-rich": {"r²SCAN": -1.57, "PBEsol": -1.68, "RPBE": -1.56, "optB86b-vdW": -1.6}}, "agreement": "r²SCAN, PBEsol, RPBE and optB86b-vdW put its value against pure Cu from -1.15 to -1.08 eV, a spread of 6% of r²SCAN's value.", "in r²SCAN": {"guest's nearest atoms' distances, Å": {"Cu": [2.49, 2.49], "Al": [2.58, 2.58, 2.58, 2.58, 2.58, 2.58, 2.58, 2.58]}, "guest's Bader charge, e": -3.13, "guest's Bader volume, Å³": 27.5, "guest's moment, μB": 0.0, "relaxation volume, Å³": 4.9, "those distances in the perfect crystal, Å": {"Cu": [2.4, 2.4], "Al": [2.56, 2.56, 2.56, 2.56, 2.56, 2.56, 2.56, 2.56]}, "guest's distance from the site, Å": 0.0, "largest move of a host atom, Å": 0.09, "strain energy of the fixed cell, eV": 0.01, "atoms around the guest (x y z from it, Å)": "Cu 0.00 0.00 2.49; Cu 0.00 0.00 -2.49; Al 0.96 2.06 -1.22; Al -0.96 -2.06 -1.22; Al 2.06 0.96 1.22; Al -2.06 -0.96 1.22; Al -2.06 0.95 -1.23; Al -0.95 2.06 1.23; Al 2.06 -0.95 -1.23; Al 0.95 -2.06 1.23"}}, "on the Al site": {"solution energy, eV": {"against pure Al": {"r²SCAN": -0.62, "PBEsol": -0.56, "RPBE": -0.53, "optB86b-vdW": -0.5}, "Cu-rich": {"r²SCAN": -0.86, "PBEsol": -0.82, "RPBE": -0.75, "optB86b-vdW": -0.74}, "Al-rich": {"r²SCAN": -0.62, "PBEsol": -0.56, "RPBE": -0.53, "optB86b-vdW": -0.5}}, "agreement": "r²SCAN, PBEsol, RPBE and optB86b-vdW put its value against pure Al from -0.62 to -0.50 eV, a spread of 19% of r²SCAN's value.", "in r²SCAN": {"guest's nearest atoms' distances, Å": {"Al": [2.52, 2.79, 2.79, 2.94, 2.94, 2.94, 2.94, 3.13, 3.13], "Cu": [2.7, 2.7, 2.7, 2.7]}, "guest's Bader charge, e": -1.16, "guest's Bader volume, Å³": 20.9, "guest's moment, μB": 0.0, "relaxation volume, Å³": -2.3, "those distances in the perfect crystal, Å": {"Cu": [2.56, 2.56, 2.56, 2.56], "Al": [2.7, 2.85, 2.85, 3.07, 3.07, 3.07, 3.07, 3.19, 3.19, 3.19, 3.19]}, "guest's distance from the site, Å": 0.21, "largest move of a host atom, Å": 0.18, "strain energy of the fixed cell, eV": 0.0, "atoms around the guest (x y z from it, Å)": "Al -1.78 1.78 0.00; Cu 2.26 0.86 -1.19; Cu 2.26 0.86 1.20; Cu -0.86 -2.26 -1.19; Cu -0.86 -2.26 1.20; Al 1.15 -1.15 -2.26; Al 1.15 -1.15 2.26; Al 0.16 1.74 -2.36; Al -1.74 -0.16 -2.36; Al 0.16 1.74 2.36; Al -1.74 -0.16 2.36; Al 1.25 2.87 0.00; Al -2.87 -1.25 0.00; Al 3.12 -1.21 0.00; Al 1.21 -3.13 0.00"}}}, "compared": {"Cu-rich": {"lowest of these sites": {"r²SCAN": "Cu site", "PBEsol": "Cu site", "RPBE": "Cu site", "optB86b-vdW": "Cu site"}, "each route's highest saddle over the guest on its lowest site, eV": {"by Al vacancies": {"r²SCAN": 2.02, "PBEsol": 2.3, "RPBE": 1.95, "optB86b-vdW": 2.13}}}, "Al-rich": {"lowest of these sites": {"r²SCAN": "Cu site", "PBEsol": "Cu site", "RPBE": "Cu site", "optB86b-vdW": "Cu site"}, "each route's highest saddle over the guest on its lowest site, eV": {"by Al vacancies": {"r²SCAN": 2.98, "PBEsol": 3.34, "RPBE": 2.86, "optB86b-vdW": 3.09}}}}, "run_times": ["r²SCAN relaxation of the perfect supercell, in our DFT code (96 atoms): 31 s on 16 vCPUs (AMD EPYC).", "r²SCAN single points at the full cutoff, on the fine mesh with a search for lower electronic states, and on the coarse mesh, in our DFT code, 3 runs (96 atoms): 420 to 1,995 s each on 16 vCPUs (AMD EPYC, Intel Xeon).", "single points in PBEsol, RPBE, optB86b-vdW, in our DFT code, 3 runs (96 atoms): 53 to 124 s each on 8 vCPUs (AMD EPYC, Intel Xeon).", "relaxations of a reference crystal or molecule in each functional, in our DFT code, 8 runs (1 to 6 atoms): 5 to 119 s each on 8 vCPUs (AMD EPYC, Intel Xeon).", "a search for single sites' forms with the learned potential PET-MAD-S 1.6, which only proposes structures, 2 runs (96 atoms): 80 to 93 s each on 4 vCPUs (AMD EPYC).", "r²SCAN relaxations of one site, in our DFT code, 2 runs (96 atoms): 52 to 90 s each on 8 vCPUs (Intel Xeon)."]}